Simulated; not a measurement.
{"formula": "V3Mo3Fe", "space_group": "P2_1/m", "property": "orbital make-up of the electronic states", "method": {"name": "r²SCAN, with Löwdin's projections of the states", "program": "our DFT code", "known_error": "In our tests on 61 crystals, our DFT code and VASP agreed within 0.05 eV on a centre and 1 point on a share nine times in ten, but another choice of orbitals often changes a share by 10 to 60% of itself, and typically moves a centre by 0.1 eV, or by 0.3 for an early metal's d and 0.7 for a metal's p."}, "notes": ["Our DFT code projects the states on free atoms' orbitals, made orthogonal by Löwdin's method, and our own script averages over energy, so counts and shares are approximate.", "A shell's centre is the mean energy of the middle 80% of its filled states, over all its element's atoms, and its marks are the means around their 10% and 90% points. Its count includes its share of the bonds, so a formally empty shell has one too.", "Energies are from the Fermi level, and states are counted down to −12 eV, or −17 for V 3d and Mo 4d. A shell may have gaps between its marks, so its centre is a mean and needn't be a level. Weight in a distant band can pull a mark far out, and the centre too.", "Densities of states are of both spins, and are converged to about 5%, except beside narrow peaks and in dips. Those at the Fermi level are averaged over about 0.1 eV, so beside a steep edge they take in its tail.", "The rest of the states lies in shells that aren't named, such as most elements' outer s, or in no orbital, as between the atoms. Most metals' empty p shells aren't projected on, so their neighbours' counts and shares take in part of that weight.", "The remaining notes are on the crystal's structure and ground state.", "r²SCAN puts the magnetic metals Cr, Fe and Co too low in energy beside many of their compounds, so one that has been made can seem unstable, most of all where that element is among its competing phases.", "r²SCAN can give a metal moments that are too large, or that the real one lacks, and can choose the wrong order."], "structure": {"cell": {"a": 6.632, "b": 4.296, "c": 7.454, "beta": 112.02}, "sites": [["V", "2e", 0.0726, 0.25, 0.105], ["V", "2e", 0.6438, 0.25, 0.9668], ["V", "2e", 0.9275, 0.25, 0.3888], ["Mo", "2e", 0.3505, 0.25, 0.5356], ["Mo", "2e", 0.502, 0.25, 0.2412], ["Mo", "2e", 0.7937, 0.25, 0.6836], ["Fe", "2e", 0.2111, 0.25, 0.8244]], "relaxed_in": "r²SCAN", "starting_structure": "a calculated one from the Alexandria database"}, "values": {"filled_shells": {"V 3d": {"electrons_per_atom": 3.9, "centre_eV": -1.77, "lower_mark_eV": -3.8, "upper_mark_eV": -0.5}, "Mo 4d": {"electrons_per_atom": 5.3, "centre_eV": -2.65, "lower_mark_eV": -4.4, "upper_mark_eV": -0.9}, "Fe 3d": {"electrons_per_atom": 6.7, "centre_eV": -2.71, "lower_mark_eV": -4.1, "upper_mark_eV": -0.9}}, "states_at_the_fermi_level_per_eV_per_atom": 0.82, "mean_states_per_eV_per_atom_in_ranges_from_the_fermi_level": {"−1.5 to 0 eV": 1.13, "−0.3 to 0 eV": 0.69, "0 to 0.3 eV": 0.86, "0 to 1.5 eV": 0.92}, "shares_at_the_fermi_level_percent": {"V 3d": 52, "Mo 4d": 24, "Fe 3d": 11, "the rest": 12}, "states_at_the_fermi_level_per_eV_per_atom_of_its_element": {"V 3d": 1.01, "Mo 4d": 0.46, "Fe 3d": 0.65}}, "ground_state": {"method": "r²SCAN", "program": "our DFT code", "energy_above_hull_meV_per_atom": 102, "magnetic_order": "antiferromagnetic"}, "notes_on_the_results": {"notes": ["Within 1.5 eV of the Fermi level the density of states, per eV and atom and averaged over about 0.1 eV, is highest (1.50) at −1.05 eV. Within 1.5 eV of the Fermi level it is lowest (0.53) at +0.50 eV."]}, "run_times": {"this_property": ["Our DFT code, r²SCAN single point with density of states (28 atoms, 120 k-points, 810-point k-mesh for the density of states, spin-polarised): 5.2 min on 16 vCPUs (Intel Xeon)."]}}